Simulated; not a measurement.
{"property": "hyperfine couplings of a paramagnetic defect, as ESR and ENDOR would see them", "host": "4H-SiC", "formula": "SiC", "defect": "As on a site of Si next to Be on a site of Si", "symbol": "As_Si–Be_Si", "charge": 0, "spin_S": "1/2", "lies_on": "the hexagonal site of Si and the quasi-cubic site of Si", "method": "Every coupling is calculated by DFT, and not measured, in the plane-wave PAW program VASP 6.6.1 (a patched build), with the tensors as in Szász, Hornos, Marsman and Gali (Phys. Rev. B 88, 075202). Each is under its method's name: the screened hybrid HSE06; DD-PBE0, an unscreened hybrid with a share of 1/ε∞ = 0.151 of exact exchange (with ε∞ from r²SCAN in our DFT code); the meta-GGA r²SCAN; or the GGA PBEsol. With less exact exchange a trapped carrier tends to spread further. The cell has 160 sites, on r²SCAN's lattice from our DFT code, with the Γ point alone, a cutoff of 400 eV and the PAW files As_GW, Be_sv, C and Si_GW. The starting structure and the spin came from an earlier search over sites, shapes and spins, in r²SCAN and HSE06 in our DFT code. HSE06 relaxed it at that spin, aiming at forces under 0.05 eV/Å. Each method was then made self-consistent at that one structure and spin, from HSE06's orbitals. To show the one k-point's error, which is probably smaller in the hybrids, PBEsol was also run on a 2×2×2 Monkhorst–Pack mesh. The contact term includes VASP's perturbative term for the core's polarisation at C, which VASP finds with a GGA's potential in every method. It leaves out the frozen core's polarisation at As and Si. The calculation is scalar-relativistic, with no spin–orbit coupling, and so has no g shift and no orbital term. It has no vibrations either. Nuclear spins, moments and abundances are from EasySpin's table, after Stone (IAEA INDC(NDS)-0658 and 0650).", "lab_check": "For nuclei other than transition-metal guests' own, the method passed its check against 73 measured couplings of 45 centres: HSE06's median error in a coupling's size was 7%, with 65 within 30%. DD-PBE0's was 7%, r²SCAN's 10% and PBEsol's 19%. HSE06's median error in 16 measured quadrupole couplings' sizes was 8%, and 58 of 71 centres had the point group of their source's model. Signs weren't checked, and many of the measured values were read from abstracts or from others' tables. Another 8 measured centres have no finished calculation.", "known_error": "In tests in HSE06 on a few centres, the largest coupling of the atom with the most spin changed by up to 7% in a cell twice as large (5 centres, in SiC, AlN, Si₃N₄ and HfO₂), by up to 3% with a higher cutoff and finer grids (9 centres), and by under 1% when relaxed further (10). In the first two of those tests, weaker couplings changed by up to 11% and 6%. All of those were at the Γ point. For five more centres in smaller cells of InGaZnO₄, In₂O₃ and ZnO, three of them at a mean-value point, the higher cutoff and finer grids changed none by over 4%. In narrower gaps the spin reaches further, and the errors are larger: for Se⁺ in Si, in PBEsol, 512 sites on a mesh changed the nearest Si's coupling by about 20%, and a weaker one by over a factor of two. Each PAW file was tested on a few small radicals or free ions, against all-electron X2C in PySCF in the same functional, with the coupling's operator by our own code. Each isotope below has VASP's error in a for the worst test with s-like spin, and for the worst with pure p or d spin, whose a comes from polarisation alone, where there was such a test. Those errors are percentages of the all-electron HSE06 value, and a positive one lies on the side away from zero. With p or d spin, much of r²SCAN's and PBEsol's difference from HSE06 in a is this error in the core's treatment, so b and the atoms' spins compare the functionals more fairly. The field gradients weren't tested in that way. Quadrupole couplings of B, Zn, Ga, Ge and In may be somewhat off. Searching 61 defects again, with three times the random moves, found a lower state at 7 of their 183 stable charges (4%).", "definitions": "Couplings are for H = S·A·I, with the state's whole spin S, and include the sign of the isotope's magnetic moment. The isotropic part a is the contact term. The axial part b is half of the dipolar principal value of largest size, so an axial tensor has a + 2b along its axis and a − b across it. At g = 2, 28.0 MHz splits a line by 1 mT. Vzz is the electric field gradient's principal value of largest size, and η is |Vxx − Vyy|/|Vzz|. In the methods other than HSE06, b and Vzz are from the principal values whose axes lie nearest to HSE06's. An atom's spin is the net spin, in electrons, of all the space that is nearer to it than to any other atom, so a vacancy's is shared among its neighbours. The parts by angular momentum are those within its PAW sphere, which misses much of a diffuse orbital and can take in some of a neighbour's. Places are in Å from the defect's middle. They and the axes are in the Cartesian frame of the primitive cell below. A small v is a vacancy.", "notes": ["The quadrupole coupling of Be may be somewhat too large, through its PAW file.", "In r²SCAN the a of Be is a little rough. "], "structure_in_HSE06": {"in_words": "One As lies on a 4-fold site of Si, with 4 C at 1.89 to 1.94 Å. One Be lies on a 4-fold site of Si, with 4 C at 1.81 to 2.26 Å. Those two atoms are 2.96 Å apart.", "atoms_as_element_x_y_z_spin": ["As 0.76 -0.33 1.23 0.00", "Be -0.76 0.33 -1.23 0.06", "C -2.30 -0.34 -1.91 0.04", "C 0.79 -0.34 -1.91 0.05", "C -0.78 0.56 0.60 0.02", "C 0.79 -2.15 0.60 0.00", "C 2.35 0.56 0.60 0.00", "C 0.79 -0.35 3.17 0.00", "C -0.75 2.47 -1.97 0.57"]}, "spin_on_all_atoms_by_element": {"HSE06": {"As": 0.0, "Be": 0.06, "C": 0.9, "Si": 0.04}, "DD-PBE0": {"As": 0.0, "Be": 0.06, "C": 0.89, "Si": 0.05}, "r²SCAN": {"As": 0.0, "Be": 0.05, "C": 0.91, "Si": 0.03}, "PBEsol": {"As": 0.0, "Be": 0.05, "C": 0.87, "Si": 0.07}, "PBEsol on the mesh": {"As": 0.0, "Be": 0.06, "C": 0.86, "Si": 0.08}}, "isotopes": {"⁹Be": {"I": "3/2", "γ/2π_MHz/T": -5.983, "Q_barn": 0.0529, "natural_abundance_percent": 100.0, "tests_on_radicals": {"with s-like spin": {"all_electron_a_in_HSE06_MHz": -180, "VASP's_error_percent": {"HSE06": 0, "r²SCAN": -8, "PBEsol": 1}}, "VASP's_error_in_b_in_HSE06_percent": -4}}, "⁷⁵As": {"I": "3/2", "γ/2π_MHz/T": 7.315, "Q_barn": 0.314, "natural_abundance_percent": 100.0, "tests_on_radicals": {"with s-like spin": {"all_electron_a_in_HSE06_MHz": 1127, "VASP's_error_percent": {"HSE06": 2, "r²SCAN": -3, "PBEsol": 3}}, "with pure p spin": {"all_electron_a_in_HSE06_MHz": -25.0, "VASP's_error_percent": {"HSE06": 43, "r²SCAN": 218, "PBEsol": -30}}, "VASP's_error_in_b_in_HSE06_percent": 1}}, "¹³C": {"I": "1/2", "γ/2π_MHz/T": 10.708, "natural_abundance_percent": 1.07, "tests_on_radicals": {"with s-like spin": {"all_electron_a_in_HSE06_MHz": 288, "VASP's_error_percent": {"HSE06": 1, "r²SCAN": 9, "PBEsol": 5}}, "with pure p spin": {"all_electron_a_in_HSE06_MHz": 83.2, "VASP's_error_percent": {"HSE06": 5, "r²SCAN": 40, "PBEsol": 19}}, "VASP's_error_in_b_in_HSE06_percent": 3}}, "²⁹Si": {"I": "1/2", "γ/2π_MHz/T": -8.465, "natural_abundance_percent": 4.6832, "tests_on_radicals": {"with s-like spin": {"all_electron_a_in_HSE06_MHz": -416, "VASP's_error_percent": {"HSE06": 1, "r²SCAN": -5, "PBEsol": 2}}, "with pure p spin": {"all_electron_a_in_HSE06_MHz": -145, "VASP's_error_percent": {"HSE06": 3, "r²SCAN": -15, "PBEsol": 8}}, "VASP's_error_in_b_in_HSE06_percent": -1}}}, "about_the_shells": "No symmetry was imposed on the runs. The approximate point group has those of the crystal's operations that keep the nearby atoms within 0.07 Å (0.2 Å in a flexible network, if its bonds match), and the main spins and their couplings within 15%, in HSE06 or on a mesh if one was run. Spins and tensors are averaged over it, since the supercell and its k-point often have less symmetry than the defect. Where they split like nuclei by more than that, the group found is too low. A shell is the nuclei of one element that lie about as far from the defect's middle and whose principal values match within about 5% of the largest, by symmetry or by chance. Its values are their mean, and its place, neighbours and axis are those of one of them. Only the defect's own atoms, those with the most spin and the most strongly coupled are given, and none that lies nearly as close to the defect's image in the next cell. The values are for one frozen structure, whose spin can be gathered on fewer atoms than ESR finds. A real centre that hops or tunnels between like distortions shows their average, and one on another of the host's sites may differ.", "approximate_point_group": "C1", "shells": [{"nucleus": "⁹Be", "count": 1, "role": "the defect's own", "place_Å": "-0.76 0.33 -1.23", "from_the_nearest_atom_with_the_most_spin_Å": 2.26, "neighbours": "3 C at 1.81 to 1.84 Å", "spin_on_each_atom": {"HSE06": 0.059, "DD-PBE0": 0.057, "r²SCAN": 0.052, "PBEsol": 0.052, "PBEsol on the mesh": 0.057}, "spin_in_its_sphere_in_HSE06": {"s": -0.002, "p": 0.022}, "isotropic_a_MHz": {"HSE06": 3.01, "DD-PBE0": 2.06, "r²SCAN": 3.77, "PBEsol": 0.05, "PBEsol on the mesh": 0.16}, "axial_b_MHz": {"HSE06": -1.56, "DD-PBE0": -1.46, "r²SCAN": -1.45, "PBEsol": -1.18, "PBEsol on the mesh": -1.24}, "principal_values_in_HSE06_MHz": [4.65, 4.5, -0.12], "axis_of_b_in_HSE06": "-0.03 0.97 -0.26", "quadrupole_coupling_eQVzz/h_MHz": {"HSE06": 1.65, "DD-PBE0": 1.59, "r²SCAN": 1.57, "PBEsol": 1.43, "PBEsol on the mesh": 1.46}, "η_in_HSE06": 0.15}, {"nucleus": "⁷⁵As", "count": 1, "role": "the defect's own", "place_Å": "0.76 -0.33 1.23", "from_the_nearest_atom_with_the_most_spin_Å": 4.51, "neighbours": "4 C at 1.89 to 1.94 Å", "spin_on_each_atom": {"HSE06": 0.002, "DD-PBE0": 0.003, "r²SCAN": 0.002, "PBEsol": 0.003, "PBEsol on the mesh": 0.003}, "spin_in_its_sphere_in_HSE06": {"p": 0.001, "d": 0.001}, "isotropic_a_MHz": {"HSE06": 0.42, "DD-PBE0": 0.35, "r²SCAN": -0.06, "PBEsol": 0.4, "PBEsol on the mesh": 0.45}, "axial_b_MHz": {"HSE06": 1.31, "DD-PBE0": 1.33, "r²SCAN": 1.29, "PBEsol": 1.22, "PBEsol on the mesh": 1.1}, "principal_values_in_HSE06_MHz": [3.05, -0.9, -0.89], "axis_of_b_in_HSE06": "0.87 -0.48 0.11", "quadrupole_coupling_eQVzz/h_MHz": {"HSE06": -44.1, "DD-PBE0": -43.0, "r²SCAN": -42.4, "PBEsol": -41.0, "PBEsol on the mesh": -37.6}, "η_in_HSE06": 0.45}, {"nucleus": "¹³C", "count": 1, "role": "the one with the most spin in HSE06", "place_Å": "-0.75 2.47 -1.97", "neighbours": "3 Si at 1.86 Å", "spin_on_each_atom": {"HSE06": 0.569, "DD-PBE0": 0.529, "r²SCAN": 0.543, "PBEsol": 0.425, "PBEsol on the mesh": 0.44}, "spin_in_its_sphere_in_HSE06": {"s": 0.02, "p": 0.295}, "isotropic_a_MHz": {"HSE06": 69.7, "DD-PBE0": 60.6, "r²SCAN": 106, "PBEsol": 45.6, "PBEsol on the mesh": 48.6}, "core's_part_of_a_in_HSE06_MHz": -59.6, "axial_b_MHz": {"HSE06": 52.1, "DD-PBE0": 49.1, "r²SCAN": 51.6, "PBEsol": 38.9, "PBEsol on the mesh": 40.0}, "principal_values_in_HSE06_MHz": [174, 17.6, 17.5], "axis_of_b_in_HSE06": "-0.03 0.96 -0.29"}, {"nucleus": "²⁹Si", "count": 1, "place_Å": "-2.31 3.20 -1.27", "from_the_nearest_atom_with_the_most_spin_Å": 1.86, "neighbours": "4 C at 1.86 to 1.90 Å", "spin_on_each_atom": {"HSE06": 0.006, "DD-PBE0": 0.007, "r²SCAN": 0.003, "PBEsol": 0.01, "PBEsol on the mesh": 0.01}, "spin_in_its_sphere_in_HSE06": {"s": -0.003, "p": -0.005, "d": 0.01}, "isotropic_a_MHz": {"HSE06": 28.8, "DD-PBE0": 25.6, "r²SCAN": 27.0, "PBEsol": 18.4, "PBEsol on the mesh": 16.8}, "axial_b_MHz": {"HSE06": -1.02, "DD-PBE0": -1.04, "r²SCAN": -0.97, "PBEsol": -0.96, "PBEsol on the mesh": -0.57}, "principal_values_in_HSE06_MHz": [30.7, 28.9, 26.8]}, {"nucleus": "²⁹Si", "count": 1, "place_Å": "0.80 3.20 -1.28", "from_the_nearest_atom_with_the_most_spin_Å": 1.86, "neighbours": "4 C at 1.86 to 1.90 Å", "spin_on_each_atom": {"HSE06": 0.006, "DD-PBE0": 0.007, "r²SCAN": 0.003, "PBEsol": 0.009, "PBEsol on the mesh": 0.01}, "spin_in_its_sphere_in_HSE06": {"s": -0.003, "p": -0.006, "d": 0.009}, "isotropic_a_MHz": {"HSE06": 26.3, "DD-PBE0": 23.3, "r²SCAN": 25.0, "PBEsol": 17.0, "PBEsol on the mesh": 17.0}, "axial_b_MHz": {"HSE06": 0.82, "DD-PBE0": 0.67, "r²SCAN": 0.74, "PBEsol": 0.28, "PBEsol on the mesh": 0.34}, "principal_values_in_HSE06_MHz": [27.9, 26.0, 24.9], "axis_of_b_in_HSE06": "-0.09 0.93 -0.36"}, {"nucleus": "²⁹Si", "count": 1, "place_Å": "-0.75 2.31 -3.82", "from_the_nearest_atom_with_the_most_spin_Å": 1.86, "neighbours": "4 C at 1.86 to 1.90 Å", "spin_on_each_atom": {"HSE06": 0.004, "DD-PBE0": 0.005, "r²SCAN": 0.001, "PBEsol": 0.007, "PBEsol on the mesh": 0.007}, "spin_in_its_sphere_in_HSE06": {"s": -0.003, "p": -0.007, "d": 0.009}, "isotropic_a_MHz": {"HSE06": 25.2, "DD-PBE0": 22.4, "r²SCAN": 23.9, "PBEsol": 16.4, "PBEsol on the mesh": 16.8}, "axial_b_MHz": {"HSE06": 0.56, "DD-PBE0": 0.42, "r²SCAN": 0.5, "PBEsol": 0.13, "PBEsol on the mesh": 0.18}, "principal_values_in_HSE06_MHz": [26.3, 24.7, 24.6], "axis_of_b_in_HSE06": "-0.01 0.97 -0.22"}, {"nucleus": "¹³C", "count": 1, "place_Å": "-2.29 4.99 -1.91", "from_the_nearest_atom_with_the_most_spin_Å": 2.96, "neighbours": "4 Si at 1.89 to 1.90 Å", "spin_on_each_atom": {"HSE06": 0.06, "DD-PBE0": 0.062, "r²SCAN": 0.063, "PBEsol": 0.065, "PBEsol on the mesh": 0.053}, "spin_in_its_sphere_in_HSE06": {"s": 0.003, "p": 0.037}, "isotropic_a_MHz": {"r²SCAN": 16.3, "PBEsol": 8.11, "PBEsol on the mesh": 11.2}, "core's_part_of_a_in_HSE06_MHz": -7.55, "axial_b_MHz": {"HSE06": 6.88, "DD-PBE0": 7.15, "r²SCAN": 7.27, "PBEsol": 7.21, "PBEsol on the mesh": 5.63}, "principal_values_in_HSE06_MHz": [25.9, 5.34, 5.14], "axis_of_b_in_HSE06": "-0.29 0.95 -0.14"}, {"nucleus": "¹³C", "count": 1, "place_Å": "0.79 -0.34 -1.91", "from_the_nearest_atom_with_the_most_spin_Å": 3.2, "neighbours": "1 Be at 1.82 Å and 3 Si at 1.84 to 1.86 Å", "spin_on_each_atom": {"HSE06": 0.053, "DD-PBE0": 0.057, "r²SCAN": 0.057, "PBEsol": 0.062, "PBEsol on the mesh": 0.045}, "spin_in_its_sphere_in_HSE06": {"s": 0.003, "p": 0.032}, "isotropic_a_MHz": {"HSE06": 11.0, "DD-PBE0": 9.87, "r²SCAN": 15.4, "PBEsol": 7.54, "PBEsol on the mesh": 7.12}, "core's_part_of_a_in_HSE06_MHz": -6.38, "axial_b_MHz": {"HSE06": 5.96, "DD-PBE0": 6.35, "r²SCAN": 6.38, "PBEsol": 6.66, "PBEsol on the mesh": 4.7}, "principal_values_in_HSE06_MHz": [23.0, 5.17, 5.0], "axis_of_b_in_HSE06": "-0.47 0.88 -0.01"}], "agreement_between_methods": {"about": "Each is against HSE06. The overlap is 1 − Σ|s − s′|/Σ(|s| + |s′|) over all atoms, and is 1 where their spins are the same. The counts and the mean are over the shells above that have a principal value of 5 MHz or more in HSE06, and the mean is of the changes' sizes, in the principal value whose axis lies nearest to that of HSE06's largest.", "DD-PBE0": {"overlap_of_the_atoms'_spins": 0.96, "shells_with_the_same_sign_of_a": "6 of 6", "same_strongest_shell": true, "mean_change_in_the_largest_principal_value_percent": 8}, "r²SCAN": {"overlap_of_the_atoms'_spins": 0.96, "shells_with_the_same_sign_of_a": "6 of 6", "same_strongest_shell": true, "mean_change_in_the_largest_principal_value_percent": 13}, "PBEsol": {"overlap_of_the_atoms'_spins": 0.85, "shells_with_the_same_sign_of_a": "6 of 6", "same_strongest_shell": true, "mean_change_in_the_largest_principal_value_percent": 27}}, "host_crystal": {"space_group": "P6_3mc", "primitive_cell_Å": ["3.0779 0.0000 0.0000", "-1.5390 2.6655 0.0000", "0.0000 0.0000 10.0772"], "supercell_matrix": [[0, 4, 0], [2, -1, -1], [-5, -2, 0]], "nearest_image_Å": 12.3}, "run_times": ["a rough start in PBEsol or PBEsol+U, an HSE06 relaxation, and the couplings in HSE06 and then in the three other methods, and in PBEsol on a mesh, in VASP (160 atoms): 7,527 s on 16 vCPUs (AMD EPYC)."]}